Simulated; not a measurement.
{"formula": "Nb5W4Fe", "space_group": "P4/mmm", "property": "relaxed structure and formation energy", "method": {"name": "r²SCAN", "program": "dft", "known_error": "On magnetic metals in our tests, it missed measured formation enthalpies by 0.08 eV per atom and volumes by 2% on average. Its competing phases and elements may have used any of our builds. Put on one zero, their energies agreed within 0.13 meV per atom in nine of ten, but about one magnetic run in fifty ended in another state."}, "notes": ["A learned potential took the relaxation's first steps, and DFT finished it. No distortion of lower symmetry was looked for, except any that an order of spins or orbitals brings, so the crystal may be unstable against one.", "The values with spin–orbit coupling rest on a further run, with no atom moved and the spins started along c. All the others leave it out.", "The hull is built from a list of measured and predicted phases of these elements, in the same method. Most of those were relaxed by a learned potential and then loosely by DFT, which in a few left the potential's cell as it was.", "In our tests the cohesive energies of 22 transition metals missed by 0.4 eV per atom on average, and a compound carries its elements' errors in proportion.", "The states at the Fermi level are averaged over about 0.1 eV.", "A label such as Nb1 counts that element's sites, in the structure's order.", "The formation energy is relative to bcc Nb, bcc W and ferromagnetic bcc Fe.", "Our list of phases has no other structure of this formula, so none was compared.", "r²SCAN puts the magnetic metals Cr, Fe and Co too low in energy beside many of their compounds, so one that has been made can seem unstable, most of all where that element is among its competing phases. In our tests, the formation energies of CoSb, Co₂P, Zr₂Co, HfCo₂, FeGe, FeSi and Cr₃Si lay about 0.1 to 0.2 eV per atom above measured ones, but those of Pt's alloys with Cr or Fe (CrPt₃, FePt, FePt₃ and Fe₃Pt) lay about as far below.", "r²SCAN can give a metal moments that are too large, or that the real one lacks, and can choose the wrong order."], "structure": {"cell": {"a": 3.213, "c": 15.934}, "sites": [["Nb", "1a", 0, 0, 0], ["Nb", "2g", 0, 0, 0.2038], ["Nb", "2g", 0, 0, 0.4052], ["W", "2h", 0.5, 0.5, 0.1014], ["W", "2h", 0.5, 0.5, 0.3052], ["Fe", "1d", 0.5, 0.5, 0.5]], "relaxed_in": "r²SCAN", "before_relaxation": {"source": "a guess, made by putting other elements into a known structure and scaling its cell", "space_group": "P4/mmm", "cell": {"a": 3.217, "c": 16.004}, "sites": [["Nb", "1a", 0, 0, 0], ["Nb", "2g", 0, 0, 0.2045], ["Nb", "2g", 0, 0, 0.4064], ["W", "2h", 0.5, 0.5, 0.1019], ["W", "2h", 0.5, 0.5, 0.3062], ["Fe", "1d", 0.5, 0.5, 0.5]]}}, "values": {"formation_energy_eV_per_atom": -0.006, "energy_above_hull_meV_per_atom": 47, "cohesive_energy_eV_per_atom": 6.88, "band_gap_eV": 0.0, "states_at_fermi_level_per_eV_per_atom": 0.59, "unenhanced_sommerfeld_coefficient_mJ_per_K2_per_mol_of_atoms": 1.38, "density_g_per_cm3": 12.67, "volume_Å3_per_atom": 16.45, "magnetic_order": "antiferromagnetic", "kind_of_order_is_decided_in_this_method": true, "net_moment_μB_per_formula_unit": 0.0, "formation_energy_with_spin_orbit_eV_per_atom": 0.002, "band_gap_with_spin_orbit_eV": 0.0, "states_at_fermi_level_with_spin_orbit_per_eV_per_atom": 0.58, "dimensions_of_bonding": 3, "is_polar": false, "nearest_neighbours_Å": {"Nb–Fe": 2.73, "Nb–W": 2.78}, "neighbours": {"Nb1": "8 W at 2.79 Å and 6 Nb (4 at 3.21 and 2 at 3.25 Å)", "Nb2": "8 W (4 at 2.79 and 4 at 2.80 Å) and 6 Nb (5 at 3.21 and 1 at 3.25 Å)", "Nb3": "4 Fe at 2.73 Å, 4 W at 2.78 Å and 6 Nb (1 at 3.02 and 5 at 3.21 Å)", "W1": "8 Nb (4 at 2.79 and 4 at 2.80 Å) and 6 W (4 at 3.21, 1 at 3.23 and 1 at 3.25 Å)", "W2": "8 Nb (4 at 2.78 and 4 at 2.79 Å), 1 Fe at 3.10 Å and 5 W (4 at 3.21 and 1 at 3.25 Å)", "Fe": "8 Nb at 2.73 Å, 2 W at 3.10 Å and 4 Fe at 3.21 Å"}, "lowest_mixture_of_other_formulas": [{"formula": "NbW", "space_group": "Fd-3m", "share_of_atoms": 0.8, "formation_energy_eV_per_atom": -0.058, "structure_is_from": "OQMD"}, {"formula": "Nb6Fe7", "space_group": "R-3m", "share_of_atoms": 0.186, "formation_energy_eV_per_atom": -0.033, "structure_is_from": "the Materials Project"}, {"formula": "Nb", "share_of_atoms": 0.014}], "energy_above_that_mixture_meV_per_atom": 47}, "run_times": {"relaxation_and_ground_state": ["The learned potential PET-OMat, first guess at the structure, which DFT may not use (10 atoms): 8 s on 4 vCPUs (AMD EPYC).", "r²SCAN single point, 3 runs (10 atoms, spin-polarised): from 20 s (50 k-points) to 54 s (256 k-points, light settings) on 4 vCPUs (AMD EPYC), summing to 1.9 min.", "r²SCAN relaxation (10 atoms, 256 k-points, spin-polarised, 5 steps): 17 s on 16 vCPUs (AMD EPYC).", "r²SCAN single point, 4 runs (10 atoms): from 10 s (256 k-points, light settings) to 36 s (512 k-points, spin-polarised) on 4 vCPUs (AMD EPYC), summing to 91 s.", "r²SCAN single point, 12 runs (spin-polarised): from 12 s (20 atoms, 128 k-points, light settings) to 50 s (40 atoms, 121 k-points, light settings) on 16 vCPUs (AMD EPYC), summing to 5.1 min.", "r²SCAN single point with band energies (20 atoms, 256 k-points, bands at 102 k-points, spin-polarised): 66 s on 16 vCPUs (AMD EPYC).", "r²SCAN single point with density of states (20 atoms, 81 k-points, 648-point k-mesh for the density of states, spin-polarised): 40 s on 16 vCPUs (AMD EPYC).", "r²SCAN+SOC single point with density of states (20 atoms, 81 k-points, 648-point k-mesh for the density of states): 2.1 min on 16 vCPUs (AMD EPYC).", "Together these used 2.7 vCPU-hours."]}}